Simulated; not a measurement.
{"formula": "NbCoAl2", "space_group": "P4/mmm", "property": "plasma frequency and Fermi velocity", "method": {"name": "r²SCAN", "program": "The DFT code and BoltzTraP2 26.3.1", "known_error": "In our tests on 28 metals, its plasma frequencies missed the measured ones by 13% in the median and were mostly too high, most of all in the magnets Fe and FeSn, at 1.7 and 2.6 times the measured."}, "notes": ["BoltzTraP2 interpolated the bands from 1156 irreducible k-points. The sums over the Fermi surface are at 300 K, without spin–orbit coupling. The plasma frequency is Drude's, unscreened. All electrons are taken to have one mean free path λ, which isn't calculated. Correlations that make electrons heavier are left out.", "These are the figures of the magnetic order that is given, and can change much with that order.", "The remaining notes are on the crystal's structure and ground state.", "r²SCAN puts the magnetic metals Cr, Fe and Co too low in energy beside many of their compounds, so one that has been made can seem unstable, most of all where that element is among its competing phases.", "r²SCAN can give a metal moments that are too large, or that the real one lacks, and can choose the wrong order."], "values": {"plasma_frequency_eV": 4.27, "rms_fermi_velocity_1e5_m_per_s": 5.01, "resistivity_times_mean_free_path_1e-16_ohm_m2": 14.6, "lowest_plasma_frequency_eV": 2.58, "highest_plasma_frequency_eV": 4.9, "resistivity_times_mean_free_path_along_best_axis_1e-16_ohm_m2": 11.2, "resistivity_times_mean_free_path_along_worst_axis_1e-16_ohm_m2": 36.3}, "structure": {"cell": {"a": 2.867, "c": 6.814}, "sites": [["Nb", "1a", 0, 0, 0], ["Co", "1b", 0, 0, 0.5], ["Al", "2h", 0.5, 0.5, 0.2984]], "relaxed_in": "r²SCAN", "starting_structure": "a calculated one from the Alexandria database"}, "ground_state": {"method": "r²SCAN", "program": "dft", "energy_above_hull_meV_per_atom": 27, "magnetic_order": "antiferromagnetic"}, "notes_on_the_results": {"notes": ["The plasma frequency is 4.90 eV in the ab plane and 2.58 along c, with a root mean square of 4.27. On their own k-mesh, these sums have 0.39 states per eV and atom at the Fermi level.", "The resistivity times λ is 11.2 × 10⁻¹⁶ Ω m² in the ab plane and 36.3 along c, with a harmonic mean of 14.6."]}, "run_times": {"this_property": ["r²SCAN single point with band energies, 8 runs (8 atoms, 1,944 k-points, spin-polarised): from 18 s (bands at 84 k-points) to 27 s (bands at 578 k-points) on 16 vCPUs (AMD EPYC), summing to 3.0 min.", "BoltzTraP2, band interpolation and Boltzmann transport, 4 runs (8 atoms, 10 bands): from 9 s (200 irreducible k-points) to 16 s (1,156 irreducible k-points) on 4 vCPUs (AMD EPYC), summing to 45 s.", "Together these used 51 vCPU-minutes."]}}